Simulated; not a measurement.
{"material": "amorphous SiO₂/largely crystalline HfO₂ with an oxide layer of 75% Y and 25% Ta", "family": "dipole layers between amorphous silica and largely crystalline hafnia", "design": {"dopant": "Y", "codopant": "Ta", "share": 25}, "added_cations_1e14_per_cm2": {"Ta": 1.81, "Y": 5.44}, "method": "Learned potentials made this structure. NEP89 quenched the two films, and PET-MAD relaxed them, and then, with every mass set to 25 u, melted the middle of the stack at 5000 K, held it at 3200 K for 4.5 ps, cooled it to 1400 K in 9 ps and then to 100 K, and relaxed it. r²SCAN at 500 eV (PAW, Γ point, dipole correction) then relaxed it for up to 12 steps, towards 0.12 eV/Å. Atoms tagged 0 stayed where the potentials put them, and those tagged 2 moved as one body. The undoped stacks' and crystalline oxides' values were calculated beforehand in the DFT code, with the same PAW files. A threshold shift is the vacuum step of a blank, which is the same stack with a layer of HfO₂, less this stack's.", "check_against_measurements": "This method missed its check: for six elements, differences between mean shifts were 0.32 V off, where 0.25 was allowed and predicting no change gives 0.44. That supports a large change's direction, and not its size. The other quantities are unchecked. Measured with Y alone, in other stacks: −0.14 V for 0.1 nm of its oxide, and −0.22 V for 0.7 nm (Zheng et al., IEEE Transactions on Electron Devices, 2022).", "limits": "There is no silicon channel, gate metal or fixed charge, and the layer was put at the interface by hand. The potentials have no explicit long-range electrostatics. PET-MAD's energies favour large dipoles more than r²SCAN's do, so it probably exaggerates differences between layers. The slab's free faces can set its gap. The melt's height is fixed by an assumed volume for each oxide, which the added thickness mostly repeats.", "note": "This is one small glass. Its step scatters from glass to glass by 0.6 to 1.2 V, depending on the layer, so only the mean of many is a prediction. A state's shares are as the DFT code divides it among the atoms, and another division would give other shares.", "zero_of_the_shifts": "The blank only adds HfO₂ to HfO₂, which should shift nothing, yet its vacuum step lies 0.26 ± 0.05 V from that of the stack with no layer, for an unknown cause. So the zero of these shifts is unsure by about that much, and those from the blank were mostly more negative than the measured ones. This layer's mean shift is negative from the blank and positive from the stack with no layer, so the calculation doesn't show which way it moves a threshold.", "threshold_shift_of_all_cells_V": {"mean": -0.205, "standard_error": 0.072, "cells": 128, "mean_from_the_stack_with_no_layer": 0.06}, "r2SCAN": {"vacuum_step_hafnia_less_silica_eV": -1.863, "slab_gap_eV": 3.819, "highest_filled_state_shares": {"Si": 0.0, "O": 0.94, "Hf": 0.06, "Y": 0.0, "Ta": 0.0}, "lowest_empty_state_shares": {"Si": 0.0, "O": 0.49, "Hf": 0.51, "Y": 0.0, "Ta": 0.0}, "threshold_shift_V": 0.702, "largest_force_left_eV_per_angstrom": 0.118, "dopants": {"Ta": {"effective_coordination_number": 4.66, "oxygen_bond_angstrom": 1.906, "share_of_its_oxygens_on_Si": 0.4, "share_of_its_oxygens_on_Hf": 0.4}, "Y": {"effective_coordination_number": 5.29, "oxygen_bond_angstrom": 2.268, "share_of_its_oxygens_on_Si": 0.48, "share_of_its_oxygens_on_Hf": 0.62}}, "Si_O_Si_bridges": 41, "oxygens_on_one_Si": 15, "O_O_bonds": 0}, "structure_from_the_learned_potentials": {"cell_angstrom": [10.5, 10.5, 30.0], "elements": "Si Si O O Si O Si O Si Si O O O O O O Si O O Si O O Si O O O O O Si O O O O Si O O Si Si O O Si O Si Si O O Si Si O O O O O O Si O O O O O O O Si O O Si O Si Si O O Si O O O O O O Hf O Hf O O O Hf O O O O O O O Hf O O Hf O O O Hf O Hf Hf Hf Hf O Hf O Hf Hf O Hf O O O O O Hf O O Hf Hf O O Hf Hf O O O O O O O O O Hf Hf O O O Hf O Hf Hf O O O Y Y O O O Y O Y Ta Ta O O Y Y O O O O O", "tags": "0101000011100001110111100100111111100110000111000101011000111001111011102221111221112111112212221111212212212112212121122121211112111222112111121111111111111111111111", "positions_angstrom": [[4.026, 0.804, 6.319], [8.109, 2.928, 12.353], [7.85, 9.579, 5.473], [6.564, 7.585, 10.107], [6.425, 9.243, 6.231], [7.815, 1.216, 8.687], [9.622, 6.257, 6.148], [5.628, 2.714, 8.966], [3.268, 4.541, 11.78], [2.333, 1.892, 11.424], [10.367, 2.409, 14.277], [0.784, 2.546, 5.628], [5.471, 4.987, 5.68], [0.204, 5.222, 5.448], [9.85, 6.064, 7.767], [4.342, 6.688, 8.996], [6.724, 1.841, 9.761], [1.505, 9.897, 9.512], [6.724, 6.075, 7.74], [5.956, 6.458, 9.151], [0.236, 6.034, 12.531], [3.692, 3.991, 10.315], [10.299, 1.209, 13.183], [9.876, 7.841, 5.801], [8.093, 5.905, 5.639], [3.178, 8.305, 10.401], [2.8, 4.302, 5.568], [1.184, 4.244, 7.641], [9.773, 5.5, 11.355], [5.962, 0.572, 10.485], [1.672, 6.364, 9.049], [2.26, 1.827, 9.754], [7.448, 3.36, 13.816], [4.838, 4.067, 9.226], [5.99, 5.018, 9.873], [3.598, 0.368, 7.853], [8.024, 10.09, 8.597], [2.984, 6.798, 9.903], [6.356, 5.484, 14.983], [4.524, 2.376, 6.163], [1.084, 0.961, 5.932], [5.212, 10.276, 5.847], [9.383, 9.387, 6.043], [7.941, 8.05, 10.864], [10.391, 4.73, 10.049], [0.95, 1.285, 12.082], [1.238, 4.073, 6.029], [2.177, 0.593, 8.641], [4.113, 4.438, 7.82], [3.871, 2.097, 12.094], [6.049, 7.687, 5.832], [1.965, 3.545, 12.056], [2.629, 0.649, 5.451], [8.372, 9.365, 9.992], [7.593, 4.486, 15.058], [6.734, 9.429, 7.833], [9.28, 9.691, 7.648], [1.032, 0.646, 7.519], [7.258, 2.77, 10.991], [7.871, 8.5, 12.382], [2.826, 6.073, 11.38], [10.432, 10.447, 5.35], [4.257, 4.004, 6.263], [9.06, 5.197, 15.226], [9.113, 4.211, 12.171], [2.086, 9.364, 10.914], [1.121, 8.785, 12.022], [0.467, 5.274, 8.661], [5.018, 8.837, 14.505], [8.87, 6.692, 10.762], [3.006, 0.1, 11.48], [6.55, 6.152, 6.146], [5.504, 9.767, 23.838], [7.969, 8.348, 22.496], [2.954, 9.891, 23.951], [4.275, 10.482, 19.659], [8.324, 8.404, 17.019], [0.068, 1.13, 21.892], [8.018, 3.567, 18.322], [10.477, 9.918, 23.994], [9.805, 1.344, 23.641], [6.512, 8.372, 14.978], [0.243, 8.189, 21.952], [4.247, 6.426, 19.564], [9.572, 4.682, 23.508], [4.36, 3.385, 15.444], [4.4, 4.731, 12.898], [10.058, 7.6, 18.755], [2.275, 5.529, 14.346], [0.172, 4.903, 21.848], [3.065, 6.548, 23.879], [7.993, 4.496, 22.324], [2.718, 1.291, 19.382], [0.569, 3.007, 23.788], [8.438, 6.374, 23.969], [6.725, 9.952, 22.268], [8.155, 6.606, 20.643], [9.548, 3.813, 19.726], [5.402, 4.992, 21.794], [9.859, 5.733, 19.951], [5.533, 1.292, 22.032], [0.818, 9.237, 18.879], [4.208, 8.23, 23.39], [1.898, 3.003, 22.262], [2.458, 6.273, 18.33], [2.721, 8.257, 21.975], [1.61, 9.954, 22.345], [8.644, 5.474, 18.078], [4.26, 1.044, 23.642], [5.918, 1.366, 19.667], [3.51, 1.913, 17.636], [9.63, 8.023, 23.546], [0.378, 6.434, 23.85], [5.367, 8.229, 21.612], [2.799, 4.795, 22.035], [4.149, 2.508, 20.247], [5.786, 1.734, 24.65], [9.588, 6.742, 16.684], [7.814, 2.073, 20.023], [8.656, 2.954, 24.35], [6.934, 6.322, 22.452], [9.815, 1.694, 19.887], [8.044, 0.864, 22.92], [6.83, 10.103, 20.307], [4.328, 4.931, 23.544], [4.326, 5.524, 14.724], [10.281, 7.699, 15.018], [9.593, 10.171, 19.519], [1.372, 6.275, 20.114], [3.485, 3.008, 23.713], [5.986, 8.461, 18.394], [6.281, 0.902, 17.741], [6.081, 3.709, 18.968], [5.557, 6.76, 23.826], [2.738, 1.139, 22.121], [1.692, 6.458, 22.281], [4.58, 4.462, 19.979], [1.731, 10.147, 20.33], [6.017, 4.287, 24.33], [1.306, 2.471, 20.227], [6.632, 9.583, 16.734], [3.939, 7.614, 14.623], [4.52, 8.472, 19.685], [6.846, 2.801, 23.41], [10.346, 10.447, 14.196], [4.817, 9.326, 12.971], [8.855, 1.481, 12.468], [0.517, 4.414, 14.054], [10.436, 1.325, 16.203], [9.391, 2.076, 17.89], [7.847, 0.276, 15.626], [3.606, 5.504, 16.716], [1.561, 7.485, 13.629], [1.388, 3.186, 16.178], [8.087, 8.475, 19.381], [4.945, 0.517, 12.076], [3.071, 3.543, 16.837], [6.025, 1.183, 13.367], [4.921, 10.1, 15.589], [6.057, 1.81, 15.428], [8.611, 9.034, 14.272], [7.416, 3.444, 16.33], [0.887, 6.082, 17.141], [2.91, 4.268, 18.732], [1.216, 0.361, 17.821], [2.706, 8.302, 18.558]]}, "structure_after_r2SCAN": {"cell_angstrom": [10.5, 10.5, 30.0], "elements": "Si Si O O Si O Si O Si Si O O O O O O Si O O Si O O Si O O O O O Si O O O O Si O O Si Si O O Si O Si Si O O Si Si O O O O O O Si O O O O O O O Si O O Si O Si Si O O Si O O O O O O Hf O Hf O O O Hf O O O O O O O Hf O O Hf O O O Hf O Hf Hf Hf Hf O Hf O Hf Hf O Hf O O O O O Hf O O Hf Hf O O Hf Hf O O O O O O O O O Hf Hf O O O Hf O Hf Hf O O O Y Y O O O Y O Y Ta Ta O O Y Y O O O O O", "tags": "0101000011100001110111100100111111100110000111000101011000111001111011102221111221112111112212221111212212212112212121122121211112111222112111121111111111111111111111", "positions_angstrom": [[4.026, 0.804, 6.319], [8.074, 2.803, 12.265], [7.85, 9.579, 5.473], [6.555, 7.566, 10.081], [6.425, 9.243, 6.231], [7.815, 1.216, 8.687], [9.622, 6.257, 6.148], [5.628, 2.714, 8.966], [3.271, 4.454, 11.756], [2.333, 1.782, 11.432], [10.139, 2.209, 14.209], [0.784, 2.546, 5.628], [5.471, 4.987, 5.68], [0.204, 5.222, 5.448], [9.85, 6.064, 7.767], [4.321, 6.672, 9.003], [6.68, 1.79, 9.732], [1.521, 9.859, 9.486], [6.724, 6.075, 7.74], [5.937, 6.439, 9.137], [0.206, 5.872, 12.494], [3.645, 3.963, 10.268], [10.182, 1.05, 13.064], [9.876, 7.841, 5.801], [8.093, 5.905, 5.639], [3.172, 8.257, 10.443], [2.8, 4.302, 5.568], [1.184, 4.244, 7.641], [9.725, 5.392, 11.31], [5.923, 0.492, 10.402], [1.65, 6.351, 9.101], [2.262, 1.784, 9.77], [7.374, 3.165, 13.702], [4.826, 4.052, 9.219], [5.96, 5.01, 9.879], [3.598, 0.368, 7.853], [8.024, 10.09, 8.597], [2.982, 6.756, 9.929], [6.335, 5.211, 15.037], [4.524, 2.376, 6.163], [1.084, 0.961, 5.932], [5.212, 10.276, 5.847], [9.383, 9.387, 6.043], [7.943, 7.997, 10.814], [10.371, 4.656, 10.01], [0.899, 1.249, 12.056], [1.238, 4.073, 6.029], [2.177, 0.593, 8.641], [4.113, 4.438, 7.82], [3.902, 1.973, 12.03], [6.049, 7.687, 5.832], [1.991, 3.436, 12.06], [2.629, 0.649, 5.451], [8.384, 9.327, 9.975], [7.553, 4.188, 14.988], [6.734, 9.429, 7.833], [9.28, 9.691, 7.648], [1.032, 0.646, 7.519], [7.162, 2.727, 10.959], [7.859, 8.423, 12.334], [2.825, 6.012, 11.419], [10.432, 10.447, 5.35], [4.257, 4.004, 6.263], [9.017, 4.913, 15.091], [9.084, 4.081, 12.104], [2.026, 9.283, 10.896], [1.048, 8.636, 11.957], [0.467, 5.274, 8.661], [5.018, 8.568, 14.343], [8.849, 6.616, 10.738], [2.909, 0.014, 11.542], [6.55, 6.152, 6.146], [5.494, 9.247, 23.642], [7.96, 7.827, 22.299], [2.945, 9.37, 23.755], [4.249, 10.01, 19.461], [8.299, 7.97, 16.87], [0.053, 0.624, 21.697], [7.987, 3.137, 18.199], [10.468, 9.398, 23.798], [9.796, 0.824, 23.445], [6.509, 8.073, 14.796], [0.229, 7.669, 21.76], [4.196, 5.957, 19.416], [9.563, 4.161, 23.312], [4.378, 3.051, 15.286], [4.465, 4.586, 12.811], [10.068, 7.153, 18.581], [2.286, 5.266, 14.243], [0.164, 4.387, 21.658], [3.056, 6.028, 23.682], [7.984, 3.976, 22.128], [2.704, 0.81, 19.163], [0.56, 2.487, 23.591], [8.429, 5.853, 23.773], [6.716, 9.432, 22.072], [8.161, 6.106, 20.469], [9.541, 3.34, 19.558], [5.394, 4.468, 21.605], [9.86, 5.256, 19.751], [5.524, 0.771, 21.836], [0.791, 8.816, 18.651], [4.199, 7.71, 23.193], [1.889, 2.483, 22.066], [2.411, 5.817, 18.172], [2.712, 7.737, 21.779], [1.601, 9.433, 22.148], [8.613, 5.042, 17.946], [4.251, 0.524, 23.446], [5.899, 0.91, 19.536], [3.557, 1.496, 17.444], [9.621, 7.502, 23.35], [0.369, 5.913, 23.654], [5.35, 7.74, 21.408], [2.79, 4.275, 21.838], [4.099, 2.036, 20.089], [5.777, 1.214, 24.453], [9.596, 6.332, 16.551], [7.796, 1.614, 19.906], [8.647, 2.433, 24.154], [6.925, 5.802, 22.255], [9.788, 1.227, 19.702], [8.035, 0.343, 22.724], [6.82, 9.624, 20.112], [4.319, 4.411, 23.347], [4.338, 5.262, 14.661], [10.403, 7.412, 15.016], [9.57, 9.706, 19.32], [1.363, 5.797, 19.955], [3.476, 2.488, 23.516], [5.96, 7.993, 18.214], [6.269, 0.499, 17.609], [6.046, 3.244, 18.832], [5.548, 6.24, 23.629], [2.729, 0.619, 21.924], [1.683, 5.937, 22.084], [4.523, 3.981, 19.808], [1.713, 9.643, 20.128], [6.008, 3.766, 24.133], [1.298, 1.974, 20.041], [6.627, 9.184, 16.594], [3.953, 7.334, 14.51], [4.485, 7.994, 19.482], [6.837, 2.28, 23.214], [10.269, 10.241, 14.014], [4.749, 9.109, 12.846], [8.794, 1.34, 12.271], [0.524, 4.156, 13.916], [10.374, 0.974, 16.025], [9.328, 1.635, 17.736], [7.883, -0.101, 15.556], [3.582, 5.106, 16.603], [1.641, 7.247, 13.481], [1.418, 2.726, 15.958], [8.068, 7.988, 19.21], [4.912, 0.344, 11.996], [3.068, 3.121, 16.657], [5.986, 0.926, 13.318], [4.921, 9.781, 15.477], [6.009, 1.453, 15.4], [8.671, 8.704, 14.223], [7.42, 3.082, 16.209], [0.815, 5.491, 17.054], [2.867, 3.8, 18.554], [1.207, -0.028, 17.646], [2.67, 7.842, 18.342]]}, "run_times": ["melt and quench of 2 cells with the learned potential PET-MAD, 64 runs (166 atoms): 3,038 to 5,411 s each on 4 vCPUs (AMD EPYC).", "r²SCAN relaxation, 128 runs (166 atoms): 117 to 782 s each on 16 vCPUs (AMD EPYC, Intel Xeon).", "HSE06 single point, 4 runs (166 atoms): 373 to 841 s each on 16 vCPUs (AMD EPYC, Intel Xeon)."]}